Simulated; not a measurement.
{"formula": "C13H17NOS", "space_group": "P-1", "property": "refractive index and optical absorption", "method": {"name": "r²SCAN+rVV10 by independent particles, moved to HSE06's gap, without excitons, local fields, phonons or spin–orbit coupling", "program": "dft", "known_error": "In our tests on three crystals of molecules or rare-gas atoms the refractive index was 6 to 9% too high, partly because their relaxed cells are denser than the measured ones."}, "notes": ["Local fields, which are strong in a molecule or a molecular ion, would lower the index most along its bonds, and can halve the birefringence, though they hardly changed a carbonate's.", "The onsets rest on HSE06's gap, which is too narrow in such crystals, and leave out excitons, which lower a real edge and so take back much of that error, or reverse it. In our two tests, that gap lay 0.3 and 0.4 eV above the measured edge of absorption.", "Coordinates of k are in the reciprocal axes of the conventional cell.", "The remaining notes are on the crystal's structure and ground state.", "In a crystal of molecules, the gap in r²SCAN+rVV10 was typically 35 to 45% narrower than by G₀W₀ in our tests."], "structure": {"cell": {"a": 6.035, "b": 7.478, "c": 13.488, "alpha": 98.7, "beta": 91.42, "gamma": 102.16}, "sites": [["C", "2i", 0.0278, 0.3437, 0.1221], ["C", "2i", 0.0326, 0.7663, 0.9714], ["C", "2i", 0.0606, 0.429, 0.7315], ["C", "2i", 0.0994, 0.5124, 0.3384], ["C", "2i", 0.1215, 0.5567, 0.8309], ["C", "2i", 0.1547, 0.2875, 0.4473], ["C", "2i", 0.1638, 0.0942, 0.3961], ["C", "2i", 0.1974, 0.9441, 0.6831], ["C", "2i", 0.2137, 0.7488, 0.6362], ["C", "2i", 0.2436, 0.7815, 0.0202], ["C", "2i", 0.31, 0.8997, 0.121], ["C", "2i", 0.3326, 0.5708, 0.8796], ["C", "2i", 0.3925, 0.6815, 0.9725], ["H", "2i", 0.0197, 0.7096, 0.2558], ["H", "2i", 0.0733, 0.2769, 0.5183], ["H", "2i", 0.0862, 0.1574, 0.9929], ["H", "2i", 0.1294, 0.9405, 0.7579], ["H", "2i", 0.1776, 0.9729, 0.1458], ["H", "2i", 0.1931, 0.3519, 0.1583], ["H", "2i", 0.2167, 0.4154, 0.6942], ["H", "2i", 0.2466, 0.1014, 0.3245], ["H", "2i", 0.2582, 0.028, 0.4442], ["H", "2i", 0.2912, 0.7517, 0.5636], ["H", "2i", 0.3166, 0.6918, 0.6851], ["H", "2i", 0.3232, 0.3771, 0.4612], ["H", "2i", 0.3394, 0.8157, 0.1779], ["H", "2i", 0.3651, 0.0365, 0.6906], ["H", "2i", 0.4428, 0.3107, 0.9911], ["H", "2i", 0.45, 0.4929, 0.8438], ["H", "2i", 0.4667, 0.0034, 0.1186], ["O", "2i", 0.0584, 0.0195, 0.6217], ["N", "2i", 0.0161, 0.3671, 0.383], ["S", "2i", 0.3708, 0.6314, 0.3565]], "relaxed_in": "r²SCAN+rVV10", "starting_structure": "a measured one from the Crystallography Open Database"}, "values": {"refractive_index_at_long_wavelengths": 1.75, "electronic_permittivity": 3.06, "refractive_index_at_589_nm": 1.79, "refractive_index_at_589_nm_by_polarisation": {"at 33° from b": 1.72, "at 45° from c": 1.77, "at 35° from a": 1.88}, "birefringence_at_long_wavelengths": 0.143, "birefringence_at_589_nm": 0.164, "abbe_number": 24, "onset_of_direct_absorption_at_1_per_μm_eV": 4.16, "onset_above_band_gap_eV": 0.16, "onset_of_direct_absorption_at_10_per_μm_eV": 4.39, "direct_absorption_at_589_nm_per_μm": 0, "efficiency_of_an_ideal_solar_cell_0.5_μm_thick_by_direct_absorption_percent": 0.0}, "ground_state": {"method": "r²SCAN+rVV10", "program": "dft", "energy_above_hull_meV_per_atom": 155, "magnetic_order": "none"}, "notes_on_the_results": {"notes": ["Every transition is moved up by 0.90 eV, which makes the least direct gap 4.16 eV, as in HSE06. The band gap in HSE06 is 4.00 eV, and without phonons nothing is absorbed between the two.", "The transition across r²SCAN+rVV10's least direct gap, at a point near k = (0.52, −0.39, 0.44), is weak: its Kane energy 2|p|²/m is 0.04 eV, as a mean over polarisations. The first transition at that point whose mean Kane energy is 1 eV or more lies 0.51 eV higher.", "Some polarisation reaches 1 per μm at 4.16 eV, and at 4.61 eV all of them do, a spread of 0.45 eV. The first polarisation lies at 37° from b and the last at 26° from c, 90° apart.", "Up to 11 eV, the mean ε₂, smoothed by 0.1 eV, has peaks of 2.0 at 4.7 eV, 4.4 at 6.0 eV and 1.4 at 8.0 eV.", "The remaining notes are on the crystal's structure and ground state.", "Its volume ends 8% smaller than in the measured structure from which it began. The calculation leaves out thermal and zero-point expansion.", "The crystal's relaxation began in space group P1 with 66 atoms in the primitive cell, and ended within 0.03 Å of the higher symmetry of space group P-1."]}, "run_times": {"this_property": ["HSE06 single point with band energies (66 atoms, 12 k-points, bands at 8 k-points): 2.0 min on 16 vCPUs (Intel Xeon).", "r²SCAN+rVV10 single point with independent-particle optics (66 atoms, 32 k-points, 236 bands, k·p interpolation between the k-points): 80 s on 16 vCPUs (Intel Xeon).", "r²SCAN+rVV10 single point with independent-particle optics (66 atoms, 32 k-points, 1 k-point for the optics, 90 empty bands): 46 s on 16 vCPUs (Intel Xeon).", "Together these used 66 vCPU-minutes."]}}